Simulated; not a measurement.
{"formula": "BaAl(BO3)F2", "space_group": "P-62c", "property": "point defect", "of": {"defect": "Al vacancy"}, "method": {"name": "r²SCAN supercell at one k-point, searched from several starting structures in PBEsol, corrected for its size, and set against HSE06's band edges", "program": "VASP 6.6.1, with our DFT code for the band edges and the permittivity, our DFT code for the search for higher spins, and pydefect 0.10.1 for the correction", "known_error": "This sort of defect wasn't checked systematically, but donors' levels deeper than 0.1 eV were 0.4 eV from measured ones on average, and anion vacancies' 0.6 eV; formation energies were 0.5 eV off for Schottky and Frenkel pairs, nearly all in halides, and a like calculation of neutral oxygen vacancies was 0.8 eV off."}, "notes": ["Charges from +3 to −3 were calculated, in a supercell of 64 atoms whose images lie 9.8 Å apart. There, at one mean-value k-point, away from Γ, VASP relaxed 37 defect structures with PBEsol, and then, with r²SCAN, the best at each charge that the defect held. A relaxation stops, often at its first step in the second functional, once it is predicted to gain under 4 meV more in the first or 8 meV in the second, and that gain is counted. One that runs out of steps may have up to 50 meV left. The size correction (after Kumagai and Oba) uses a static permittivity of 8.7 to 9.3 by axis.", "At a charge of −1 or above, the vacancy's holes can bond the anions around it in many ways. So further starting structures brought those anions together, or moved one towards the empty site. The most promising new structures, if any, were also relaxed in r²SCAN, and count where it finds them clearly lower. A still lower one isn't ruled out.", "The remaining notes are on the crystal's structure and ground state.", "The gap in r²SCAN is typically 20 to 30% too narrow, by our tests."], "caution": "Some of these results are doubtful; see the notes after them.", "structure": {"cell": {"a": 4.887, "c": 9.373}, "sites": [["Ba", "2a", 0, 0, 0], ["Al", "2c", "1/3", "2/3", 0.25], ["B", "2d", "2/3", "1/3", 0.25], ["O", "6h", 0.3829, 0.0555, 0.25], ["F", "4f", "1/3", "2/3", 0.0538]], "relaxed_in": "r²SCAN", "starting_structure": "a measured one from the Crystallography Open Database"}, "values": {"host_band_gap_eV": 8.3, "stable_charges": null, "transition_levels": [{"charges": "+3/+2", "above_valence_band_eV": 0.35, "below_conduction_band_eV": 7.95}, {"charges": "+2/+1", "above_valence_band_eV": 0.96, "below_conduction_band_eV": 7.35}, {"charges": "+1/0", "above_valence_band_eV": null, "below_conduction_band_eV": null}, {"charges": "0/-1", "above_valence_band_eV": null, "below_conduction_band_eV": null}, {"charges": "-1/-2", "above_valence_band_eV": 2.59, "below_conduction_band_eV": 5.71}, {"charges": "-2/-3", "above_valence_band_eV": 3.43, "below_conduction_band_eV": 4.87}], "formation_energy_with_fermi_level_at_valence_band_top_eV": {"+3": 3.82, "+2": 4.17, "+1": 5.12, "0": null, "-1": 8.29, "-2": 10.88, "-3": 14.31}, "formation_energy_with_fermi_level_in_mid_gap_eV": 1.85, "growth_for_these_energies": {"favours_the_defect": "most", "chemical_potentials_from_elements_at_0_K_eV": {"Al": -6.85}, "in_equilibrium_with": ["O₂ gas at 1000 K and 1 bar", "solid BaF₂ from the Materials Project", "solid Ba₃B₆O₁₁F₂ from the Materials Project", "solid Ba₃Al₂F₁₂ from the Materials Project"]}, "opposite_growth": {"chemical_potentials_from_elements_at_0_K_eV": {"Al": -1.62}, "in_equilibrium_with": ["solid BaF₂ from the Materials Project", "solid Al₂O₃ from the Materials Project", "solid B₆O from the Materials Project"], "adds_to_formation_energy_eV": 5.23}, "unpaired_electrons": {"+3": 2, "+2": 1, "+1": 2, "0": 3, "-1": 2, "-2": 1, "-3": 0}, "capture_of_a_carrier": {"charge_before": -2, "captures": "electron", "zero_phonon_line_eV": 4.87, "relaxation_energy_eV": 1.22, "mean_phonon_energy_meV": 87, "huang_rhys_factor": null, "classical_barrier_to_nonradiative_capture_eV": 2.72, "emission_peak_if_radiative_eV": 3.65, "emission_width_at_300_K_eV": 0.8}}, "ground_state": {"method": "r²SCAN", "program": "our DFT code", "energy_above_hull_meV_per_atom": 0, "magnetic_order": "none"}, "notes_on_the_results": {"notes": ["Aligned by the mean electrostatic potential, HSE06's valence-band top lies 0.91 eV below r²SCAN's, and its conduction-band bottom 0.21 eV above r²SCAN's, whose gap is 7.18 eV with the supercell's settings. Unless it is said below, a deep level stays put while those edges move, so its depth changes by that edge's shift.", "At a charge of −3, its 3 nearest O (at first 1.79 Å away) move about 0.25 Å outwards, and its 2 nearest F (at first 1.84 Å away) move about 0.55 Å outwards. At a charge of −2, with one unpaired electron and 72% of the atoms' spin on two O, its 3 nearest O (at first 1.79 Å away) move by 0.1 to 0.7 Å outwards, and its 2 nearest F (at first 1.84 Å away) move about 0.5 Å outwards. At a charge of −1, with two unpaired electrons and 72% of the atoms' spin on three O, its 3 nearest O (at first 1.79 Å away) move about 0.2 Å outwards, and its 2 nearest F (at first 1.84 Å away) move about 0.45 Å outwards. At a charge of 0, with three unpaired electrons and 72% of the atoms' spin on three O, its 3 nearest O (at first 1.79 Å away) move about 0.2 Å outwards, and its 2 nearest F (at first 1.84 Å away) move about 0.3 Å outwards. At a charge of +1, with two unpaired electrons and 76% of the atoms' spin on two O, one O atom nearby moves 1.9 Å, into the empty site, and then has 1 O at 1.36 Å.", "Where a closed shell's last filled and first empty orbitals lay close in energy and were at least partly localised, our DFT code relaxed it in r²SCAN both without spin and as a triplet. For the charge of +3, where they lay 0.78 eV apart, the triplet was then relaxed in VASP too, and there it lies 0.39 eV lower than the closed shell, and so takes its place. No state with opposed spins and no net moment was sought.", "At a charge of −2 the defect can capture an electron from the conduction-band bottom, which frees 4.87 eV. The atoms then move, by 4.5 amu^½ Å in mass-weighted distance, and give 1.22 eV to phonons, so the emission peaks at 3.65 eV. Of that relaxation, 0.62 eV is the correction for the cell's size, mostly for the ions' polarisation beyond it. The motion and its forces are only those within the cell. By the forces that set off that motion, the phonons' mean energy is 87 meV, and so the Huang–Rhys factor is 14. That makes the band 0.77 eV wide at half its height in the cold, and 0.80 eV at 300 K. The two states' parabolas cross 2.7 eV up, which is the classical barrier to capture without light. Any error in HSE06's gap passes into these energies. Stiff modes rule the phonons' mean energy, and far softer ones the atoms' motion, so that Huang–Rhys factor can't be trusted. The electron is taken from its band's edge, though by this method it first traps itself in this crystal, by 1.10 eV, which would lower the zero-phonon line by as much. In our tests in GaN, this method's emission peaks were 0.15 to 0.9 eV too low.", "This method gives each carrier all of its band edge's move from r²SCAN to HSE06, or none of it, though a carrier may really take a part. Carriers that several atoms near the defect share are given none, which may leave the calculated state too low at a charge of +3, +2, 0, −1 and −2. So the energy at a charge of 0 turns on that, and isn't settled. That leaves the list of stable charges and the levels (+1/0) and (0/−1) unsettled.", "These numbers aren't settled, and are only for information. The charges that came out stable are +3, +2, +1, 0, −1, −2 and −3. With the Fermi level at the valence-band top, the formation energy came out at 6.13 eV at a charge of 0. Counted from the valence-band top, the runs put the level (+1/0) at 1.01 eV and the level (0/−1) at 2.16 eV.", "F₂ and O₂ are taken as no richer than at 1000 K and 1 bar, and all else is at 0 K. With the Fermi level less than 3.53 eV below the conduction-band bottom its energy is below zero, so it would form until it had pushed the Fermi level back.", "The size correction reaches 2.5 eV, so the energy at a charge of −3 is less sure. The level (+3/+2) lies inside r²SCAN's own valence band, and would leave the gap if it moved with that edge to HSE06's. By this method, the last hole at a charge of +3, +2 and +1 is bound hardly more deeply, if at all, than one that traps itself in the perfect crystal, which gains 1.19 eV with its self-interaction avoided. So it may belong or pass to the host, and those charges may not be stable. Its structure at a charge of +3 and +2 isn't described here, and may differ by bonds that are broken or made. Each charge's spin was chosen at a k-point that splits degenerate levels, and in PBEsol unless another came close there or a triplet was run as above, so a higher one may be the true one. Only the nearest neighbours are listed, so longer bonds may be left out. HSE06 often makes so wide a gap too narrow, by a few tenths of an eV or, in the widest, by over 2 eV, so levels may lie further from one edge or both than is given, and one just inside the true gap may be missed. The edges' error also passes into the formation energies of charged states, and of those with a shallow or localised carrier.", "The remaining notes are on the crystal's structure and ground state.", "The crystal's relaxation began in space group P-6 with 16 atoms in the primitive cell, and ended within 0.03 Å of the higher symmetry of space group P-62c."]}, "run_times": {"this_property": ["Our DFT code, r²SCAN single point (16 atoms, 75 k-points): 14 s on 4 vCPUs (AMD EPYC).", "Our DFT code, HSE06 single point with band energies (16 atoms, 32 k-points, bands at 2 k-points): 30 s on 16 vCPUs (AMD EPYC).", "Our DFT code, r²SCAN single point with band energies (16 atoms, 108 k-points, bands at 4 k-points): 13 s on 4 vCPUs (AMD EPYC).", "Our DFT code, r²SCAN DFPT Γ-point phonons, permittivity and Born charges with their ground state (16 atoms, 75 k-points, further k-points of its own for the field's response): 26 s on 16 vCPUs (AMD EPYC).", "pydefect, finite-size charge corrections, 50 runs: 1 to 4 s each on 4 vCPUs (AMD EPYC), summing to 2.0 min.", "Our DFT code, r²SCAN relaxation of a supercell's atoms, to compare its spins, 2 runs (63 atoms, 1 k-point): 52 s (4 steps) and 6.5 min (spin-polarised, 18 steps) on 4 vCPUs (Intel Xeon).", "Its runs, timed or not, include those on the perfect crystal, and any on an element, but not those behind its hull of competing phases."]}}